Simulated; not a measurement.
{"formula": "LiYOTe", "space_group": "P4/nmm", "property": "effective masses", "method": {"name": "r²SCAN without spin–orbit coupling or phonons, as the bare bands' conductivity masses, averaged over each edge's carriers at 300 K", "program": "The DFT code and BoltzTraP2 26.3.1", "known_error": "In our tests against HSE06 with spin–orbit coupling, r²SCAN's mean masses were 8% off for the electrons of 12 semiconductors and 13% off for the holes of nine, which were mostly too light."}, "notes": ["A carrier's mass is the harmonic mean over directions.", "The distance to the next band is the least at one k-point, among the states within 0.1 eV of the edge.", "Spin–orbit coupling on its heavy atoms can change the masses markedly.", "Coordinates of k are in the reciprocal axes of the conventional cell.", "The remaining notes are on the crystal's structure and ground state.", "The gap in r²SCAN is typically 20 to 30% too narrow, by our tests.", "With spin–orbit coupling a gap in r²SCAN is usually too narrow, so it needn't be nearer the real one than the gap without."], "caution": "Some of these results are doubtful; see the notes after them.", "structure": {"origin_choice": 2, "cell": {"a": 4.038, "c": 9.525}, "sites": [["Li", "2a", 0.75, 0.25, 0], ["Y", "2c", 0.25, 0.25, 0.391], ["O", "2b", 0.75, 0.25, 0.5], ["Te", "2c", 0.25, 0.25, 0.8092]], "relaxed_in": "r²SCAN", "starting_structure": "a calculated one from the Open Quantum Materials Database"}, "values": {"electron_mass_mₑ": 1.0, "electron_masses_by_direction_mₑ": {"in the ab plane": 1.2, "along c": 0.83}, "electron_density_of_states_mass_mₑ": 1.9, "effective_density_of_conduction_states_at_300_K_per_cm3": 6.5e+19, "conduction_bottom_at": "M", "distance_to_the_next_conduction_band_eV": 0.0, "hole_mass_mₑ": 0.52, "hole_masses_by_direction_mₑ": {"in the ab plane": 0.37, "along c": 2.9}, "hole_density_of_states_mass_mₑ": 2.6, "effective_density_of_valence_states_at_300_K_per_cm3": 1e+20, "valence_top_at": "near k = (0.35, 0, 0)", "distance_to_the_next_valence_band_eV": 0.05}, "ground_state": {"method": "r²SCAN", "program": "dft", "energy_above_hull_meV_per_atom": 45, "magnetic_order": "none"}, "notes_on_the_results": {"notes": ["Two bands meet at the conduction bottom, to within 5 meV.", "With spin–orbit coupling the valence top is at Γ, so the holes' masses may differ from these."]}, "run_times": {"this_property": ["r²SCAN single point with band energies, 2 runs (8 atoms, 64 k-points): 6 s (bands at 1 k-point) and 9 s (bands at 42 k-points) on 4 vCPUs (Intel Xeon).", "r²SCAN single point with band energies, 5 runs (8 atoms, 64 k-points): from 5 s (bands at 201 k-points) to 9 s (bands at 320 k-points) on 16 vCPUs (Intel Xeon), summing to 35 s.", "BoltzTraP2, band interpolation and Boltzmann transport (8 atoms, 4 bands, 695 irreducible k-points): 17 s on 4 vCPUs (Intel Xeon).", "Together these used 11 vCPU-minutes."]}}